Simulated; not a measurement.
{"formula": "Cu2InAlSe3S", "space_group": "P1", "property": "phonon spectrum", "method": {"name": "harmonic phonons by finite displacements in r²SCAN", "program": "The DFT code for the forces and phonopy 4.13 for the dynamical matrices, with our own scripts for the force constants, their interpolation and the sums", "known_error": "In our tests of r²SCAN on insulators without moments, the highest optical frequency at Γ, without any longitudinal shift, was typically 1.3% from the measured one (91 crystals) and the entropy at 298 K 1.2% (62), with nine in ten within about 6 and 4%, but one soft polar mode was 30% too low. Those tests had phonopy's usual interpolation, and not this one, which hasn't been tested against measurement. It's least sure for the softest sound waves, which it can make too stiff or too soft, and so for the displacements, above all in layers, chains or molecules."}, "notes": ["The force constants are from frozen waves at 8 distinct wavevectors, on a superlattice that is at least 11 Å across.", "The LO–TO splitting is from Born charges and ε∞ found by perturbation theory with r²SCAN.", "The optical frequencies at Γ are without the shift of the longitudinal modes.", "The sums over the modes are given whether or not the crystal survives to each temperature, and leave out anharmonicity and thermal expansion.", "An instability between the calculated wavevectors could be missed, as could a weak one to a uniform strain.", "The Debye temperature is that of a Debye spectrum with the same mean frequency, and can lie far from the usual one, which rests on the sound waves.", "Wavevectors q are in the reciprocal axes of the conventional cell.", "The remaining notes are on the crystal's structure and ground state.", "r²SCAN puts Cu's and Ag's filled d levels too high, so such a compound's gap is typically 0.6 to 1.1 eV too narrow, and can close."], "structure": {"cell": {"a": 5.62, "b": 5.626, "c": 6.855, "alpha": 113.94, "beta": 113.94, "gamma": 90.16}, "sites": [["Cu", "1a", 0, 0, 0], ["Cu", "1a", 0.2374, 0.7029, 0.472], ["In", "1a", 0.7251, 0.2295, 0.4848], ["Al", "1a", 0.4758, 0.473, 0.9921], ["Se", "1a", 0.1289, 0.624, 0.7517], ["Se", "1a", 0.5946, 0.0918, 0.7514], ["Se", "1a", 0.8626, 0.8275, 0.2236], ["S", "1a", 0.3441, 0.3604, 0.2231]], "relaxed_in": "r²SCAN", "starting_structure": "a calculated one from the Open Quantum Materials Database"}, "values": {"has_imaginary_modes": false, "highest_frequency_cm-1": 423, "optical_frequencies_at_gamma_cm-1": [62, 65, 78, 90, 93, 98, 141, 148, 169, 177, 178, 180, 195, 214, 217, 239, 276, 300, 338, 350, 403], "highest_longitudinal_frequency_at_gamma_cm-1": 423, "frequencies_at_zone_boundary_cm-1": {"q = (1/2, 1/2, 1/2)": [49, 50, 54, 60, 62, 66, 84, 89, 128, 142, 146, 162, 172, 176, 181, 200, 211, 219, 241, 278, 300, 342, 363, 408], "q = (1/2, 1/2, 0)": [50, 51, 53, 57, 58, 70, 86, 90, 127, 138, 147, 164, 173, 175, 179, 203, 213, 217, 248, 274, 299, 346, 357, 411], "q = (0, 0, 1/2)": [51, 54, 59, 60, 68, 76, 81, 83, 109, 138, 146, 157, 175, 177, 184, 200, 214, 220, 245, 275, 300, 353, 357, 414], "q = (0, 1/2, 1/2)": [54, 58, 64, 64, 70, 81, 93, 96, 118, 134, 145, 159, 174, 177, 182, 188, 214, 221, 241, 276, 305, 334, 359, 415], "q = (1/2, 0, 0)": [54, 58, 64, 66, 71, 81, 90, 99, 116, 131, 143, 162, 173, 178, 183, 191, 215, 220, 240, 276, 302, 338, 365, 406], "q = (0, 1/2, 0)": [54, 57, 61, 68, 69, 84, 93, 97, 115, 131, 145, 157, 174, 180, 184, 191, 215, 224, 238, 275, 304, 341, 361, 408], "q = (1/2, 0, 1/2)": [54, 57, 63, 68, 70, 81, 92, 94, 121, 135, 146, 156, 172, 178, 182, 194, 215, 222, 240, 275, 304, 336, 361, 412]}, "dispersion_cm-1": {"(ζ, 0, 0)": {"ζ = 0": [0, 0, 0, 62, 65, 78, 91, 93, 99, 141, 150, 170, 178, 179, 180, 196, 217, 218, 239, 276, 303, 342, 364, 404], "ζ = 1/8*": [18, 23, 36, 62, 66, 76, 90, 92, 99, 141, 149, 169, 178, 179, 180, 195, 216, 219, 239, 276, 303, 341, 364, 404], "ζ = 1/4*": [34, 43, 62, 65, 68, 75, 89, 91, 100, 141, 147, 166, 176, 179, 182, 194, 215, 220, 240, 276, 302, 340, 365, 405], "ζ = 3/8*": [47, 57, 61, 64, 74, 81, 90, 98, 103, 138, 144, 163, 173, 178, 183, 192, 215, 220, 240, 276, 302, 339, 365, 406], "ζ = 1/2": [54, 58, 64, 66, 71, 81, 90, 99, 116, 131, 143, 162, 173, 178, 183, 191, 215, 220, 240, 276, 302, 338, 365, 406]}, "(0, ζ, 0)": {"ζ = 0": [0, 0, 0, 62, 65, 78, 90, 93, 98, 143, 149, 169, 177, 179, 180, 196, 215, 225, 239, 277, 301, 345, 358, 406], "ζ = 1/8*": [18, 23, 36, 63, 66, 77, 89, 93, 99, 143, 149, 168, 176, 179, 182, 195, 215, 224, 239, 277, 301, 345, 359, 406], "ζ = 1/4*": [34, 42, 62, 65, 69, 75, 88, 93, 99, 142, 147, 164, 174, 179, 184, 194, 216, 223, 239, 276, 302, 343, 359, 407], "ζ = 3/8*": [47, 55, 61, 67, 71, 84, 92, 98, 103, 137, 145, 159, 174, 180, 184, 192, 215, 223, 239, 275, 303, 342, 360, 407], "ζ = 1/2": [54, 57, 61, 68, 69, 84, 93, 97, 115, 131, 145, 157, 174, 180, 184, 191, 215, 224, 238, 275, 304, 341, 361, 408]}, "(0, 0, ζ)": {"ζ = 0": [0, 0, 0, 62, 65, 79, 90, 93, 99, 141, 148, 174, 178, 179, 182, 196, 214, 222, 239, 277, 302, 349, 351, 412], "ζ = 1/8*": [18, 19, 32, 61, 65, 77, 89, 92, 97, 142, 149, 171, 177, 179, 182, 196, 214, 221, 240, 276, 302, 350, 352, 412], "ζ = 1/4*": [35, 35, 59, 61, 65, 73, 85, 88, 95, 144, 149, 165, 176, 178, 183, 198, 214, 221, 243, 276, 301, 351, 354, 413], "ζ = 3/8*": [47, 48, 59, 61, 69, 79, 80, 84, 99, 145, 145, 158, 175, 177, 184, 200, 214, 220, 245, 275, 300, 353, 356, 414], "ζ = 1/2": [51, 54, 59, 60, 68, 76, 81, 83, 109, 138, 146, 157, 175, 177, 184, 200, 214, 220, 245, 275, 300, 353, 357, 414]}}, "density_of_states": {"bin_width_cm-1": 25, "percent_of_modes": [0, 3, 18, 12, 3, 9, 8, 13, 9, 4, 1, 3, 4, 4, 4, 0, 4]}, "mean_frequency_cm-1": 175, "mean_frequency_by_element_cm-1": {"Cu": 112, "In": 124, "Al": 308, "Se": 158, "S": 269}, "debye_temperature_of_the_mean_frequency_K": 336, "widest_gap_cm-1": 35, "branch_groups": [{"branches": 16, "range_cm-1": [0, 203], "kinetic_energy_percent": {"Se": 44, "Cu": 36, "In": 14}}, {"branches": 2, "range_cm-1": [211, 225], "kinetic_energy_percent": {"Se": 63, "In": 32}}, {"branches": 1, "range_cm-1": [238, 248], "kinetic_energy_percent": {"S": 37, "Se": 37, "Al": 17}}, {"branches": 1, "range_cm-1": [274, 278], "kinetic_energy_percent": {"S": 81, "Cu": 12}}, {"branches": 1, "range_cm-1": [299, 306], "kinetic_energy_percent": {"S": 82, "In": 11}}, {"branches": 2, "range_cm-1": [334, 368], "kinetic_energy_percent": {"Al": 81, "Se": 16}}, {"branches": 1, "range_cm-1": [403, 423], "kinetic_energy_percent": {"Al": 58, "S": 41}}], "zero_point_energy_meV_per_atom": 32.5, "vibrational_free_energy_meV_per_atom": {"50 K": 32, "100 K": 27, "200 K": 6, "298 K": -25, "600 K": -163, "1000 K": -405}, "vibrational_entropy_J_per_K_mol_atoms": {"50 K": 4.8, "100 K": 13.0, "200 K": 26.0, "298 K": 34.9, "600 K": 51.6, "1000 K": 64.2}, "isochoric_heat_capacity_J_per_K_mol_atoms": {"50 K": 8.2, "100 K": 15.5, "200 K": 21.3, "298 K": 23.1, "600 K": 24.5, "1000 K": 24.8}, "isochoric_specific_heat_at_298_K_J_per_g_K": 0.344, "mean_on_site_force_constant_N_per_m": {"Cu": 58, "In": 143, "Al": 169, "Se": 140, "S": 152}, "rms_displacement_along_one_axis_at_298_K_Å": {"Cu": 0.133, "In": 0.106, "Al": 0.098, "Se": 0.099, "S": 0.099}, "rms_displacement_along_one_axis_at_0_K_Å": {"Cu": 0.055, "In": 0.041, "Al": 0.052, "Se": 0.042, "S": 0.051}, "rms_displacement_by_axis_at_298_K_Å": {"Cu": {"a": 0.133, "b": 0.135, "c": 0.133}, "In": {"a": 0.107, "b": 0.106, "c": 0.105}, "Al": {"a": 0.099, "b": 0.099, "c": 0.097}, "Se": {"a": 0.099, "b": 0.097, "c": 0.101}, "S": {"a": 0.097, "b": 0.1, "c": 0.094}}}, "ground_state": {"method": "r²SCAN", "program": "dft", "energy_above_hull_meV_per_atom": 24, "magnetic_order": "none"}, "notes_on_the_results": {"notes": ["For the interpolation, each force constant, apart from the dipoles' part, which is summed by Ewald's method, is shared among its pair's periodic images, with weights that fall as the seventh power of their distance, and the shares are then adjusted to meet Born and Huang's conditions of rotational invariance and zero stress. That leaves the modes at the superlattice's own wavevectors as they were calculated.", "The zone's boundary is listed only where a wave doubles the cell. The softest mode there has 39% of its kinetic energy on Se, 32% on Cu and 29% on In. Cu moves furthest.", "The dispersion's lines are in the reciprocal axes of the conventional cell, and run from Γ up to the wave that doubles the primitive cell. A point with * is interpolated, which is least sure for the lowest branches, and can make a real mode imaginary, or an imaginary one real. At ζ = 0 the longitudinal modes have their shift for that direction."]}, "run_times": {"this_property": ["r²SCAN single point, 226 runs: from 15 s (8 atoms, 360 k-points) to 62 s (16 atoms, 180 k-points) on 16 vCPUs (AMD EPYC), summing to 2.5 h.", "r²SCAN DFPT permittivity and Born charges with their ground state (8 atoms, 150 k-points, further k-points of its own for the field's response): 2.3 min on 16 vCPUs (AMD EPYC).", "phonopy, phonon spectrum and thermal properties from given force constants (8 atoms): 3 s on 4 vCPUs (Intel Xeon).", "phonopy, phonon spectrum and thermal properties from given force constants (8 atoms): 16 s on 1 vCPU (Intel Xeon).", "phonopy, phonon density of states from given force constants (8 atoms): 6 s on 1 vCPU (Intel Xeon).", "phonopy, phonon dispersion from given force constants (8 atoms): 1 s on 1 vCPU (Intel Xeon).", "Together these used 40 vCPU-hours."]}}